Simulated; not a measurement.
{"formula": "VMoO5", "space_group": "P4/n", "property": "altermagnetism and spin splitting", "method": {"name": "r²SCAN+U+rVV10 (U = 1 eV on V and 2.7 eV on Mo)", "program": "dft", "known_error": "Its classing of a given order agreed with a second analysis for all 137 antiferromagnets in our tests, so it is as sure as the calculated order and structure."}, "notes": ["The remaining notes are on the crystal's structure and ground state.", "r²SCAN+U+rVV10 can choose the wrong magnetic order, or give one to a crystal that really has none.", "A U can give moments to a compound with one d electron that really has none, as it does the metal SrVO₃, and VO₂, whose ions really pair."], "values": {"is_altermagnet": false, "largest_spin_moment_within_a_sphere_μB": 0.67}, "measured": ["Measured: ordered moment 0.41 μB (for V, 2 K, neutron powder diffraction)."], "structure": {"origin_choice": 2, "cell": {"a": 6.553, "c": 4.127}, "sites": [["V", "2c", 0.25, 0.25, 0.3434], ["Mo", "2a", 0.25, 0.75, 0], ["O", "2c", 0.25, 0.25, 0.7326], ["O", "8g", 0.0367, 0.6911, 0.7563]], "relaxed_in": "r²SCAN+U+rVV10 (U = 1 eV on V and 2.7 eV on Mo)", "starting_structure": "a measured one from the Crystallography Open Database"}, "ground_state": {"method": "r²SCAN+U+rVV10", "program": "dft", "energy_above_hull_meV_per_atom": 5, "magnetic_order": "antiferromagnetic"}, "notes_on_the_results": {"notes": ["In the calculated order, spins are parallel out to 4.13 Å, and opposed in all of the V–V pairs at 4.81 Å and in all at 5.43 Å. The real crystal's pattern can be another.", "It isn't an altermagnet, since an inversion takes one spin's atoms to the other's, which makes the two spins' bands the same at every k-point. None of the orders that were searched is one.", "The remaining notes are on the crystal's structure and ground state.", "An estimate puts this formula's other structure higher. It rests on a stored DFT result in the DFT code's r²SCAN+U, shifted by a fit to the scale of the DFT code's r²SCAN+U+rVV10. Only the shift depends on a structure that a learned potential relaxed."]}}